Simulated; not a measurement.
{"formula": "CaFe3F9", "space_group": "P2_1/m", "property": "a calculation that gave no result", "of": {"calculation": "magnetocrystalline anisotropy", "settings": {"functional": "r2SCAN", "self-consistent": false}}, "method": {"name": "magnetocrystalline anisotropy, for the crystal as relaxed in r²SCAN+U (U = 2.5 eV on Fe)", "program": "dft"}, "notes": ["The remaining notes are on the crystal's structure and ground state.", "In our tests on five chlorides and bromides, the gap in r²SCAN with a U was up to 1.5 eV too narrow. We have tested no fluoride, whose gap may be several eV too narrow.", "r²SCAN+U can choose the wrong magnetic order, or give one to a crystal that really has none."], "structure": {"cell": {"a": 5.418, "b": 7.472, "c": 8.235, "beta": 94.02}, "sites": [["Ca", "2e", 0.0333, 0.25, 0.4271], ["Fe", "2a", 0, 0, 0], ["Fe", "4f", 0.4662, 0.0071, 0.6952], ["F", "2e", 0.0962, 0.25, 0.9738], ["F", "2e", 0.3123, 0.25, 0.649], ["F", "2e", 0.4016, 0.25, 0.3067], ["F", "4f", 0.1255, 0.5629, 0.789], ["F", "4f", 0.2481, 0.5481, 0.4738], ["F", "4f", 0.3149, 0.5509, 0.1076]], "relaxed_in": "r²SCAN+U (U = 2.5 eV on Fe)", "starting_structure": "a calculated one from the Alexandria database"}, "ground_state": {"method": "r²SCAN+U", "program": "dft", "energy_above_hull_meV_per_atom": 22, "magnetic_order": "antiferromagnetic"}, "notes_on_the_results": {"notes": ["The anisotropy is not settled, since the spins' response to spin–orbit coupling comes out unstable. An unstable response may be the method's fault, or the calculated collinear order may be no minimum."]}, "run_times": {"this_calculation": ["r²SCAN single point with force-theorem magnetic anisotropy, stopped by an error, 3 runs (26 atoms, 36 k-points, spin-polarised): 2.0 to 8.3 min each on 16 vCPUs (AMD EPYC), summing to 16 min."]}}